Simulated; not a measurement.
{"formula": "CaPd3Ge", "space_group": "P4mm", "property": "optical response and colour of a metal", "method": {"name": "r²SCAN", "program": "dft", "known_error": "In our tests on 21 metals, its reflectance near 633 nm missed the measured one by 4 percentage points in the median, but by 19 to 28 in copper, TiN and AuAl₂, and in an earlier test by 38 in VN."}, "notes": ["The spectrum is that of independent particles, without local fields or spin–orbit coupling. The free electrons' damping isn't calculated, but taken as 0.1 eV. The transitions between bands are smeared by 0.1 eV, and their lifetimes, which would smooth peaks and dips, are left out.", "A reflectance is a flat surface's at normal incidence, and the colour is that of its mirror reflection in daylight. They and ε are means over polarisations. The film is free-standing and has that mean ε, and the sunlight is AM1.5G. The sphere is far smaller than the wavelength, and a value for a range is a mean over photon energy.", "The lowest plasmon is taken as the first energy at which ε₁ rises through zero with an ε₂ under 2, or under 5 if that zero is sharp."], "values": {"unscreened_plasma_energy_of_free_electrons_eV": 4.44, "least_unscreened_plasma_energy_over_polarisations_eV": 4.17, "polarisation_of_plasmon_and_onset": "along c", "lowest_plasmon_eV": null, "interband_onset_eV": null, "reflectance_percent": {"450 nm": 54, "550 nm": 61, "633 nm": 60, "650 nm": 60}, "permittivity_at_633_nm": {"ε1": -5.7, "ε2": 21}, "interband_ε2": {"0.5 eV": 27, "0.75 eV": 41, "1 eV": 40, "1.25 eV": 33, "1.5 eV": 23, "2 eV": 20, "3 eV": 10, "5 eV": 4.3}, "plasmonic_quality_−ε1/ε2_at_633_nm": 0.27, "colour_CIELAB": {"L*": 82, "a*": -3, "b*": 6, "C*": 7}, "sunlight_absorbed_by_an_opaque_piece_percent": 38, "daylight_through_a_10_nm_film_percent": 25, "width_of_hyperbolic_range_eV": 0.0, "absorption_of_a_small_sphere_in_water_um2_per_um3": {"400 to 700 nm": 20, "700 to 1350 nm": 5.0}, "mean_interband_ε2_from_800_to_2500_nm": 35}, "structure": {"cell": {"a": 4.103, "c": 5.508}, "sites": [["Ca", "1a", 0, 0, 0], ["Pd", "1b", 0.5, 0.5, 0.1428], ["Pd", "2c", 0.5, 0, 0.4747], ["Ge", "1b", 0.5, 0.5, 0.7152]], "relaxed_in": "r²SCAN", "starting_structure": "a calculated one, made by putting other elements into a structure from the Materials Project or the Crystallography Open Database and relaxing it with the learned potential PET-OMat"}, "ground_state": {"method": "r²SCAN", "program": "dft", "energy_above_hull_meV_per_atom": 20, "magnetic_order": "none"}, "notes_on_the_results": {"notes": ["The free electrons' plasma energy is 4.44 eV (4.2 across c and 4.9 along c). The plasmon is given for light polarised along c, where the crystal conducts best. That polarisation's ε₁ first rises through zero at 8.89 eV, but with an ε₂ of 2.1 that is too damped to count as a plasmon. With such a loss a zero counts only if its width is under a fifth of its energy, and this one's width is 2.29 eV. That polarisation has no plasmon up to 24 eV.", "Up to 8 eV, the mean ε₂ of the transitions between bands has a local peak of 42 at 0.9 eV. For light polarised along c, the ε₂ of the transitions between bands is already over 1 at 0.3 eV, the lowest energy that is looked at, so no onset is given.", "At 633 nm, depending on the polarisation, it reflects 61% across c and 58% along c, a contrast of 3 points.", "The absorption of a small sphere of it in water has no strong, clear peak between 0.5 and 5 eV, but rises to 91 μm² per μm³ by 5 eV. The sphere's plasmon needs ε₁ near −3.5 and a small ε₂.", "From 6.16 eV to 8 eV, the highest that is looked at, ε₁ is negative for one polarisation and positive for another, and that is the widest of several such stretches. But to count as hyperbolic it has to be larger in size than ε₂ in both, and no such range is 0.05 eV wide. Within that stretch it comes nearest at 6.64 eV, where ε is 0.91 + 2.7i across c and −0.81 + 3.7i along c."]}, "run_times": {"this_property": ["r²SCAN single point with independent-particle optics (5 atoms, 640 k-points, 320-point k-mesh for the optics, 88 bands, k·p interpolation between the k-points): 48 s on 4 vCPUs (AMD EPYC)."]}}